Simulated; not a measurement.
{"formula": "LiAg3Ir2O6", "space_group": "C2/m", "property": "orbital make-up of the electronic states", "method": {"name": "r²SCAN, with Löwdin's projections of the states", "program": "our DFT code", "known_error": "In our tests on 61 crystals, our DFT code and VASP agreed within 0.05 eV on a centre and 1 point on a share nine times in ten, but another choice of orbitals often changes a share by 10 to 60% of itself, and typically moves a centre by 0.1 eV, or by 0.3 for an early metal's d and 0.7 for a metal's p."}, "notes": ["Our DFT code projects the states on free atoms' orbitals, made orthogonal by Löwdin's method, and our own script averages over energy, so counts and shares are approximate.", "A shell's centre is the mean energy of the middle 80% of its filled states, over all its element's atoms, and its marks are the means around their 10% and 90% points. Its count includes its share of the bonds, so a formally empty shell has one too.", "What a shell has below the lowest energy that is counted, as in the 2s bands of N, O and F, is left out, so its count can be short.", "Energies are from the Fermi level, and states are counted down to −12 eV. A shell may have gaps between its marks, so its centre is a mean and needn't be a level. Weight in a distant band can pull a mark far out, and the centre too.", "Densities of states are of both spins, and are converged to about 5%, except beside narrow peaks and in dips. Those at the Fermi level are averaged over about 0.1 eV, so beside a steep edge they take in its tail.", "The rest of the states lies in shells that aren't named, such as most elements' outer s, or in no orbital, as between the atoms. Most metals' empty p shells aren't projected on, so their neighbours' counts and shares take in part of that weight.", "These states are calculated without spin–orbit coupling, which would split Ir 5d.", "The remaining notes are on the crystal's structure and ground state.", "Without a U, r²SCAN can turn an insulating oxide or halide with moments into a metal.", "The magnetic orders were compared without spin–orbit coupling, which is strong on Ir, and can change which is lowest.", "r²SCAN can give a metal moments that are too large, or that the real one lacks, and can choose the wrong order."], "values": {"filled_shells": {"Ag 4d": {"electrons_per_atom": 9.7, "centre_eV": -4.04, "lower_mark_eV": -5.6, "upper_mark_eV": -2.6}, "Ir 5d": {"electrons_per_atom": 6.7, "centre_eV": -3.49, "lower_mark_eV": -7.6, "upper_mark_eV": -0.4}, "O 2p": {"electrons_per_atom": 4.9, "centre_eV": -4.96, "lower_mark_eV": -7.5, "upper_mark_eV": -1.7}}, "states_at_the_fermi_level_per_eV_per_atom": 0.24, "mean_states_per_eV_per_atom_in_ranges_from_the_fermi_level": {"−1.5 to 0 eV": 0.53, "−0.3 to 0 eV": 0.3, "0 to 0.3 eV": 0.46, "0 to 1.5 eV": 0.13}, "shares_at_the_fermi_level_percent": {"Ir 5d": 61, "O 2p": 31, "Ag 4d": 2, "the rest": 7}, "states_at_the_fermi_level_per_eV_per_atom_of_its_element": {"Ag 4d": 0.016, "Ir 5d": 0.86, "O 2p": 0.15}}, "structure": {"cell": {"a": 5.301, "b": 9.117, "c": 6.527, "beta": 105.65}, "sites": [["Li", "2a", 0, 0, 0], ["Ag", "2d", 0, 0.5, 0.5], ["Ag", "4h", 0, 0.171, 0.5], ["Ir", "4g", 0, 0.3331, 0], ["O", "4i", 0.4079, 0, 0.1655], ["O", "8j", 0.1228, 0.1769, 0.835]], "relaxed_in": "r²SCAN", "starting_structure": "a measured one from the Crystallography Open Database"}, "ground_state": {"method": "r²SCAN", "program": "our DFT code", "energy_above_hull_meV_per_atom": 24, "magnetic_order": "ferromagnetic"}, "notes_on_the_results": {"notes": ["Within 1.5 eV of the Fermi level the density of states, per eV and atom and averaged over about 0.1 eV, is highest (0.94) at −0.50 eV. It stays above half of that from −1.13 to −0.33 eV. Unaveraged, it is under 0.002, as in a gap or a very light band, from about +0.38 to +1.08 eV."]}, "run_times": {"this_property": ["Our DFT code, r²SCAN single point with density of states (12 atoms, 384 k-points, 2,475-point k-mesh for the density of states, spin-polarised): 87 s on 16 vCPUs (AMD EPYC)."]}}